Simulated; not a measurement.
{"series": "Permittivity and gap: anatase TiO₂ with n times 1 Ga for Ti and 1 Ta for Ti, in the lowest arrangement found, stress-free", "what_changes": "the share", "about": "These values are gathered from the members' own records, and the series may have further members that aren't given here. A pair of members is compared in the methods that have both. The methods disagree on it if two put it in opposite orders, each by more than any stated margin, and it's otherwise too close to tell if one is within that margin. Signs are counted likewise. A percentage is null where the mean size is within the margin. Agreement between methods doesn't show that they're right.", "quantities": [{"quantity": "1000 over the mean static permittivity", "methods_and_checks": [{"for": ["n = 0"], "about": "DFT in VASP at 0 K, in small ordered cells, from structures that the learned potential PET-MAD proposed. Each functional has its own relaxations. A ferroelectric cell's permittivity is that of one frozen domain. So a dopant or strain that makes it more polar can lower it here, and yet raise it at room temperature, by bringing the Curie point nearer. No such permittivity has a check against measurements. Of the checks against measurements that bear on such cells, r²SCAN+rVV10 passed 1 and missed 2, as the members' records say."}, {"for": ["n = 1 in 16 formula units, Ti₁₄GaTaO₃₂", "n = 1 in 8 formula units, Ti₆GaTaO₁₆", "n = 2 in 8 formula units, Ti₄Ga₂Ta₂O₁₆", "n = 4 in 8 formula units, Ga₄Ta₄O₁₆"], "about": "DFT in VASP at 0 K, in small ordered cells, from structures that the learned potential PET-MAD proposed. Each functional has its own relaxations. A ferroelectric cell's permittivity is that of one frozen domain. So a dopant or strain that makes it more polar can lower it here, and yet raise it at room temperature, by bringing the Curie point nearer. No such permittivity has a check against measurements. Of the checks against measurements that bear on such cells, r²SCAN+rVV10 passed 1 and missed 3, as the members' records say. It missed the check of changes with doping and alloying. A doped cell is one arrangement in one shape of cell, either of which can decide the sign of a change."}], "members": [{"member": "n = 0", "r²SCAN+rVV10": 21.0, "PBEsol": 19.3, "LDA": 22.4}, {"member": "n = 1 in 16 formula units, Ti₁₄GaTaO₃₂", "note": "As the cell repeats, its added Ga and Ta atoms form endless rows of sites under 4 Å apart.", "r²SCAN+rVV10": 23.3, "PBEsol": 21.4, "LDA": 25.0}, {"member": "n = 1 in 8 formula units, Ti₆GaTaO₁₆", "note": "As the cell repeats, its added Ga and Ta atoms form endless sheets of sites under 4 Å apart.", "r²SCAN+rVV10": 25.7, "PBEsol": 23.7, "LDA": 27.6}, {"member": "n = 2 in 8 formula units, Ti₄Ga₂Ta₂O₁₆", "note": "As the cell repeats, its added Ga and Ta atoms form endless sheets of sites under 4 Å apart.", "r²SCAN+rVV10": 33.1, "PBEsol": 30.9, "LDA": 35.5}, {"member": "n = 4 in 8 formula units, Ga₄Ta₄O₁₆", "note": "As the cell repeats, its added Ga and Ta atoms form an endless network of sites under 4 Å apart.", "r²SCAN+rVV10": 69.4, "PBEsol": 67.2, "LDA": 70.2}], "agreement": {"margin": 0.6, "all methods": {"on_each_member's_sign": {"agree": 5, "disagree": 0}, "on_each_pair's_order": {"agree": 10, "disagree": 0}}, "PBEsol against r²SCAN+rVV10": {"on_each_member's_sign": {"agree": 5, "disagree": 0}, "on_each_pair's_order": {"agree": 10, "disagree": 0}, "mean_difference": -2.0, "mean_absolute_difference_as_percent_of_the_mean_size": 5.8, "mean_absolute_difference_in_changes_between_members_as_percent_of_their_mean_size": 1.2}, "LDA against r²SCAN+rVV10": {"on_each_member's_sign": {"agree": 5, "disagree": 0}, "on_each_pair's_order": {"agree": 10, "disagree": 0}, "mean_difference": 1.64, "mean_absolute_difference_as_percent_of_the_mean_size": 4.8, "mean_absolute_difference_in_changes_between_members_as_percent_of_their_mean_size": 3.5}}}, {"quantity": "the permittivity between fields of ±1 MV/cm along the most polarisable axis", "methods_and_checks": [{"for": ["n = 0"], "about": "DFT in VASP at 0 K, in small ordered cells, from structures that the learned potential PET-MAD proposed. Each functional has its own relaxations. Of the checks against measurements that bear on such cells, r²SCAN+rVV10 passed none and missed 1, as the members' records say."}, {"for": ["n = 1 in 16 formula units, Ti₁₄GaTaO₃₂", "n = 1 in 8 formula units, Ti₆GaTaO₁₆", "n = 2 in 8 formula units, Ti₄Ga₂Ta₂O₁₆", "n = 4 in 8 formula units, Ga₄Ta₄O₁₆"], "about": "DFT in VASP at 0 K, in small ordered cells, from structures that the learned potential PET-MAD proposed. Each functional has its own relaxations. Of the checks against measurements that bear on such cells, r²SCAN+rVV10 passed none and missed 1, as the members' records say. A doped cell is one arrangement in one shape of cell, either of which can decide the sign of a change."}], "members": [{"member": "n = 0", "r²SCAN+rVV10": 57.3, "PBEsol": 62.6, "LDA": 53.1}, {"member": "n = 1 in 16 formula units, Ti₁₄GaTaO₃₂", "note": "As the cell repeats, its added Ga and Ta atoms form endless rows of sites under 4 Å apart.", "r²SCAN+rVV10": 52.7, "PBEsol": 58.0, "LDA": 48.2}, {"member": "n = 1 in 8 formula units, Ti₆GaTaO₁₆", "note": "As the cell repeats, its added Ga and Ta atoms form endless sheets of sites under 4 Å apart.", "r²SCAN+rVV10": 46.6, "PBEsol": 50.6, "LDA": 42.7}, {"member": "n = 2 in 8 formula units, Ti₄Ga₂Ta₂O₁₆", "note": "As the cell repeats, its added Ga and Ta atoms form endless sheets of sites under 4 Å apart.", "r²SCAN+rVV10": 36.2, "PBEsol": 39.2, "LDA": 33.5}, {"member": "n = 4 in 8 formula units, Ga₄Ta₄O₁₆", "note": "As the cell repeats, its added Ga and Ta atoms form an endless network of sites under 4 Å apart.", "r²SCAN+rVV10": 14.4, "PBEsol": 15.5, "LDA": 14.5}], "agreement": {"margin": 1.6, "all methods": {"on_each_member's_sign": {"agree": 5, "disagree": 0}, "on_each_pair's_order": {"agree": 10, "disagree": 0}}, "PBEsol against r²SCAN+rVV10": {"on_each_member's_sign": {"agree": 5, "disagree": 0}, "on_each_pair's_order": {"agree": 10, "disagree": 0}, "mean_difference": 3.74, "mean_absolute_difference_as_percent_of_the_mean_size": 9.0, "mean_absolute_difference_in_changes_between_members_as_percent_of_their_mean_size": 10.5}, "LDA against r²SCAN+rVV10": {"on_each_member's_sign": {"agree": 5, "disagree": 0}, "on_each_pair's_order": {"agree": 10, "disagree": 0}, "mean_difference": -3.04, "mean_absolute_difference_as_percent_of_the_mean_size": 7.4, "mean_absolute_difference_in_changes_between_members_as_percent_of_their_mean_size": 10.5}}}, {"quantity": "the gap, in eV", "methods_and_checks": [{"for": ["n = 0"], "about": "DFT in VASP at 0 K, in small ordered cells, from structures that the learned potential PET-MAD proposed. Each functional has its own relaxations, but for the hybrids and any G₀W₀, which are on the r²SCAN+rVV10 structures. Of the checks against measurements that bear on such cells, HSE06 passed 1 and missed none, as the members' records say."}, {"for": ["n = 1 in 16 formula units, Ti₁₄GaTaO₃₂", "n = 1 in 8 formula units, Ti₆GaTaO₁₆", "n = 2 in 8 formula units, Ti₄Ga₂Ta₂O₁₆", "n = 4 in 8 formula units, Ga₄Ta₄O₁₆"], "about": "DFT in VASP at 0 K, in small ordered cells, from structures that the learned potential PET-MAD proposed. Each functional has its own relaxations, but for the hybrids and any G₀W₀, which are on the r²SCAN+rVV10 structures. Of the checks against measurements that bear on such cells, HSE06 passed 1 and missed none, as the members' records say. A doped cell is one arrangement in one shape of cell, either of which can decide the sign of a change."}], "members": [{"member": "n = 0", "r²SCAN+rVV10": 2.55, "PBEsol": 2.14, "LDA": 2.11, "HSE06": 3.69, "dielectric-dependent hybrid": 3.5, "G₀W₀": 3.91}, {"member": "n = 1 in 16 formula units, Ti₁₄GaTaO₃₂", "note": "As the cell repeats, its added Ga and Ta atoms form endless rows of sites under 4 Å apart.", "r²SCAN+rVV10": 2.6, "PBEsol": 2.21, "LDA": 2.18, "HSE06": 3.76, "dielectric-dependent hybrid": 3.63}, {"member": "n = 1 in 8 formula units, Ti₆GaTaO₁₆", "note": "As the cell repeats, its added Ga and Ta atoms form endless sheets of sites under 4 Å apart.", "r²SCAN+rVV10": 2.62, "PBEsol": 2.22, "LDA": 2.2, "HSE06": 3.78, "dielectric-dependent hybrid": 3.71}, {"member": "n = 2 in 8 formula units, Ti₄Ga₂Ta₂O₁₆", "note": "As the cell repeats, its added Ga and Ta atoms form endless sheets of sites under 4 Å apart.", "r²SCAN+rVV10": 2.75, "PBEsol": 2.35, "LDA": 2.34, "HSE06": 3.9, "dielectric-dependent hybrid": 4.0}, {"member": "n = 4 in 8 formula units, Ga₄Ta₄O₁₆", "note": "As the cell repeats, its added Ga and Ta atoms form an endless network of sites under 4 Å apart.", "r²SCAN+rVV10": 4.04, "PBEsol": 3.47, "LDA": 3.47, "HSE06": 5.16, "dielectric-dependent hybrid": 5.66}], "agreement": {"margin": 0.02, "all methods": {"on_each_member's_sign": {"agree": 5, "disagree": 0}, "on_each_pair's_order": {"agree": 9, "disagree": 0, "too_close_to_tell": 1}}, "PBEsol against r²SCAN+rVV10": {"on_each_member's_sign": {"agree": 5, "disagree": 0}, "on_each_pair's_order": {"agree": 9, "disagree": 0, "too_close_to_tell": 1}, "mean_difference": -0.434, "mean_absolute_difference_as_percent_of_the_mean_size": 14.9, "mean_absolute_difference_in_changes_between_members_as_percent_of_their_mean_size": 11.8}, "LDA against r²SCAN+rVV10": {"on_each_member's_sign": {"agree": 5, "disagree": 0}, "on_each_pair's_order": {"agree": 9, "disagree": 0, "too_close_to_tell": 1}, "mean_difference": -0.452, "mean_absolute_difference_as_percent_of_the_mean_size": 15.5, "mean_absolute_difference_in_changes_between_members_as_percent_of_their_mean_size": 10.9}, "HSE06 against r²SCAN+rVV10": {"on_each_member's_sign": {"agree": 5, "disagree": 0}, "on_each_pair's_order": {"agree": 9, "disagree": 0, "too_close_to_tell": 1}, "mean_difference": 1.15, "mean_absolute_difference_as_percent_of_the_mean_size": 39.4, "mean_absolute_difference_in_changes_between_members_as_percent_of_their_mean_size": 3.2}, "dielectric-dependent hybrid against r²SCAN+rVV10": {"on_each_member's_sign": {"agree": 5, "disagree": 0}, "on_each_pair's_order": {"agree": 9, "disagree": 0, "too_close_to_tell": 1}, "mean_difference": 1.19, "mean_absolute_difference_as_percent_of_the_mean_size": 40.8, "mean_absolute_difference_in_changes_between_members_as_percent_of_their_mean_size": 49.8}}}]}